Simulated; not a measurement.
{"formula": "Y5Co2B6", "space_group": "R-3m", "property": "orbital make-up of the electronic states", "method": {"name": "r²SCAN, with Löwdin's projections of the states", "program": "our DFT code", "known_error": "In our tests on 61 crystals, our DFT code and VASP agreed within 0.05 eV on a centre and 1 point on a share nine times in ten, but another choice of orbitals often changes a share by 10 to 60% of itself, and typically moves a centre by 0.1 eV, or by 0.3 for an early metal's d and 0.7 for a metal's p."}, "notes": ["Our DFT code projects the states on free atoms' orbitals, made orthogonal by Löwdin's method, and our own script averages over energy, so counts and shares are approximate.", "A shell's centre is the mean energy of the middle 80% of its filled states, over all its element's atoms, and its marks are the means around their 10% and 90% points. Its count includes its share of the bonds, so a formally empty shell has one too.", "Energies are from the Fermi level, and states are counted down to −12 eV, or −17 for Y 4d and B 2p. A shell may have gaps between its marks, so its centre is a mean and needn't be a level. Weight in a distant band can pull a mark far out, and the centre too.", "Densities of states are of both spins, and are converged to about 5%, except beside narrow peaks and in dips. Those at the Fermi level are averaged over about 0.1 eV, so beside a steep edge they take in its tail.", "The rest of the states lies in shells that aren't named, such as most elements' outer s, or in no orbital, as between the atoms. Most metals' empty p shells aren't projected on, so their neighbours' counts and shares take in part of that weight.", "The d shell of Y is wide enough to take in part of the neighbours' states, so its weight in the filled states and at the Fermi level can be too high."], "structure": {"cell": {"a": 5.396, "c": 23.345}, "sites": [["Y", "3a", 0, 0, 0], ["Y", "6c", 0, 0, 0.2512], ["Y", "6c", 0, 0, 0.4164], ["Co", "6c", 0, 0, 0.1207], ["B", "18g", 0.332, 0, 0.5]], "relaxed_in": "r²SCAN", "starting_structure": "a calculated one, made by putting other elements into a structure from the Materials Project or the Crystallography Open Database and relaxing it with the learned potential PET-OMat"}, "values": {"filled_shells": {"Y 4d": {"electrons_per_atom": 2.1, "centre_eV": -1.8, "lower_mark_eV": -6.3, "upper_mark_eV": -0.4}, "Co 3d": {"electrons_per_atom": 7.8, "centre_eV": -2.02, "lower_mark_eV": -4.6, "upper_mark_eV": -0.9}, "B 2p": {"electrons_per_atom": 2.5, "centre_eV": -4.62, "lower_mark_eV": -9.2, "upper_mark_eV": -1.5}}, "states_at_the_fermi_level_per_eV_per_atom": 0.35, "mean_states_per_eV_per_atom_in_ranges_from_the_fermi_level": {"−1.5 to 0 eV": 0.68, "−0.3 to 0 eV": 0.29, "0 to 0.3 eV": 0.41, "0 to 1.5 eV": 0.41}, "shares_at_the_fermi_level_percent": {"Y 4d": 60, "Co 3d": 19, "B 2p": 10, "the rest": 11}, "states_at_the_fermi_level_per_eV_per_atom_of_its_element": {"Y 4d": 0.54, "Co 3d": 0.43, "B 2p": 0.08}}, "ground_state": {"method": "r²SCAN", "program": "our DFT code", "energy_above_hull_meV_per_atom": 0, "magnetic_order": "none"}, "notes_on_the_results": {"notes": ["Within 1.5 eV of the Fermi level the density of states, per eV and atom and averaged over about 0.1 eV, is highest (1.44) at −1.10 eV. It stays above half of that from −1.88 to −0.88 eV, which reaches beyond those 1.5 eV. Within 1.5 eV of the Fermi level it is lowest (0.061) at +0.80 eV."]}, "run_times": {"this_property": ["Our DFT code, r²SCAN single point with density of states (13 atoms, 8×8×8 k-mesh, 14×14×14 k-mesh for the density of states): 32 s on 16 vCPUs (AMD EPYC)."]}}